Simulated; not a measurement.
{"formula": "ZrB2", "space_group": "P6/mmm", "property": "dilute substitutional solute", "of": {"solute": "Al"}, "method": {"name": "r²SCAN supercell, relaxed in a fixed cell and corrected for its strain", "program": "dft", "known_error": "In pure non-magnetic metals, plain r²SCAN missed 22 measured heats of solution by 0.13 eV on average and up to 0.5, 32 changes of volume by 0.6 Å³ and up to 3.8, with transition metals' the worst, and 18 bindings with a vacancy by 0.07 eV and up to 0.2, and all three heats at saturation were 0.3 to 0.7 eV too high; no compound was checked."}, "notes": ["One atom of Al took the place of one of Zr or B in a supercell of 81 atoms that repeats every 9.5 Å, and the atoms were relaxed in the fixed cell. Each of two unlike sites was calculated."], "values": {"replaces": "Zr", "heat_of_solution_from_its_element_eV": 0.39, "chemical_potential_of_the_replaced_atom_for_that_heat_from_its_element_eV": -3.19, "heat_of_solution_at_saturation_eV": 0.58, "change_of_volume_Å3_per_solute_atom": -4.7, "strongest_binding_with_a_neighbouring_vacancy_that_is_not_rare_at_that_chemical_potential_eV": null}, "structure": {"cell": {"a": 3.168, "c": 3.551}, "sites": [["Zr", "1a", 0, 0, 0], ["B", "2d", "1/3", "2/3", 0.5]], "relaxed_in": "r²SCAN", "starting_structure": "a measured one from the Crystallography Open Database"}, "ground_state": {"method": "r²SCAN", "program": "dft", "energy_above_hull_meV_per_atom": 0, "magnetic_order": "none"}, "notes_on_the_results": {"notes": ["With a vacancy of Zr at 3.55 Å, a check fails. It seems to shift the Fermi level of so small a supercell, which can make its energy far too high. So any figure below for the binding energy is only as calculated, and doesn't count as a value.", "Its heat of solution on Zr is 0.39 eV, counted from fcc Al (space group Fm-3m). That is for the growth of the host that favours the solute most, with a chemical potential, counted from the element at 0 K, of −3.19 eV for Zr, in equilibrium with elemental B. The heat would be 1.75 eV on B, in the growth that favours each. So those differences needn't be site preferences. The Al prefers the site of Zr to that of B by 2.95 eV where the host is grown poorest in Zr, and the site of B to that of Zr by 1.83 eV where it is poorest in B. At saturation the heat on Zr is 0.58 eV, with chemical potentials, counted from the elements at 0 K, of 0.00 eV for Al and −3.00 eV for Zr, in equilibrium with elemental Al and solid Al₂₃B₅₀ from the Materials Project. The higher the heat at saturation, the less dissolves.", "With the Al on Zr, relaxing moves the nearest atoms: 12 B by 0.02 Å inwards. The Al stays on the site, and as nearest neighbours has 12 B at 2.52 Å. By the cell's stress and the host's bulk modulus, each atom of Al would shrink the crystal by 4.7 Å³, or 45% of a mean atom's volume. For the fixed cell's strain, 0.01 eV has been taken off its energy there. This state has no moments, and no run started with one on the solute.", "On B the Al would change the volume by +11.5 Å³, and has 3 B at 2.01 Å.", "Its binding energy with a vacancy of Zr at 3.55 Å is −0.03 eV, which is too little to tell from none. There the Al, which is on Zr, moves 0.15 Å towards the empty site. With other neighbours it is 0.05 eV for B at 2.55 Å and −0.20 eV for Zr at 3.17 Å. Each is counted from the solute and the vacancy in cells of their own, with every cell corrected for its strain. A lone vacancy takes 2.25 eV on Zr and 3.43 eV on B, in the growth for which the heat of solution is given. A kind that takes over 0.3 eV more than the cheapest is rare, and its binding doesn't count.", "No site between the atoms was calculated. Each cell was relaxed again after the Al, or a lone vacancy's neighbour, had been pushed 0.3 Å off its place, so that no symmetry could hold it. That gained no more than 0.02 eV. A lower form may still have been missed. Zero-point motion and the entropy of vibrations are left out."]}, "run_times": {"this_property": ["Choice of a supercell: 4 s on 16 vCPUs (AMD EPYC).", "r²SCAN single point, 3 runs (3 atoms, 18×18×18 k-mesh): 7 to 8 s each on 4 vCPUs (AMD EPYC), summing to 22 s.", "r²SCAN single point, 14 runs: from 17 s (81 atoms, 3×3×3 k-mesh, spin-polarised) to 2.0 min (80 atoms, 6×6×6 k-mesh) on 16 vCPUs (AMD EPYC), summing to 13 min.", "r²SCAN relaxation in a fixed cell, 21 runs (3×3×3 k-mesh): from 16 s (81 atoms, 4 steps) to 67 s (81 atoms, 5 steps) on 16 vCPUs (AMD EPYC), summing to 13 min.", "Together these used 6.9 vCPU-hours.", "Its runs, timed or not, include those on the perfect crystal, but not any shared ones behind its elements' energies and its competing phases."]}}